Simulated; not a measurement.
{"formula": "Sr2Cu4GaGe3", "space_group": "P-4m2", "property": "orbital make-up of the electronic states", "method": {"name": "r²SCAN, with Löwdin's projections of the states", "program": "our DFT code", "known_error": "In our tests on 61 crystals, our DFT code and VASP agreed within 0.05 eV on a centre and 1 point on a share nine times in ten, but another choice of orbitals often changes a share by 10 to 60% of itself, and typically moves a centre by 0.1 eV, or by 0.3 for an early metal's d and 0.7 for a metal's p."}, "notes": ["Our DFT code projects the states on free atoms' orbitals, made orthogonal by Löwdin's method, and our own script averages over energy, so counts and shares are approximate.", "A shell's centre is the mean energy of the middle 80% of its filled states, over all its element's atoms, and its marks are the means around their 10% and 90% points. Its count includes its share of the bonds, so a formally empty shell has one too.", "Energies are from the Fermi level, and states are counted down to −12 eV, or −17 for Ga 4s, Ga 4p, Ge 4s and Ge 4p. A shell may have gaps between its marks, so its centre is a mean and needn't be a level. Weight in a distant band can pull a mark far out, and the centre too.", "Densities of states are of both spins, and are converged to about 5%, except beside narrow peaks and in dips. Those at the Fermi level are averaged over about 0.1 eV, so beside a steep edge they take in its tail.", "The rest of the states lies in shells that aren't named, such as most elements' outer s, or in no orbital, as between the atoms. Most metals' empty p shells aren't projected on, so their neighbours' counts and shares take in part of that weight.", "The empty d shell of Sr is projected on for the shares, and not for the counts.", "The d shell of Sr is wide enough to take in part of the neighbours' states, so its weight at the Fermi level can be too high."], "values": {"filled_shells": {"Cu 3d": {"electrons_per_atom": 9.7, "centre_eV": -3.29, "lower_mark_eV": -4.1, "upper_mark_eV": -2.3}, "Ga 4s": {"electrons_per_atom": 1.4, "centre_eV": -6.11, "lower_mark_eV": -9.2, "upper_mark_eV": -1.6}, "Ga 4p": {"electrons_per_atom": 2.5, "centre_eV": -2.87, "lower_mark_eV": -8.1, "upper_mark_eV": -0.4}, "Ge 4s": {"electrons_per_atom": 1.6, "centre_eV": -8.51, "lower_mark_eV": -10.1, "upper_mark_eV": -2.9}, "Ge 4p": {"electrons_per_atom": 3.5, "centre_eV": -2.68, "lower_mark_eV": -5.2, "upper_mark_eV": -0.5}}, "states_at_the_fermi_level_per_eV_per_atom": 0.4, "mean_states_per_eV_per_atom_in_ranges_from_the_fermi_level": {"−1.5 to 0 eV": 0.48, "−0.3 to 0 eV": 0.43, "0 to 0.3 eV": 0.36, "0 to 1.5 eV": 0.31}, "shares_at_the_fermi_level_percent": {"Ge 4p": 41, "Sr 4d": 20, "Cu 3d": 15, "Ga 4p": 11, "Ge 4s": 3, "Ga 4s": 2, "the rest": 8}, "states_at_the_fermi_level_per_eV_per_atom_of_its_element": {"Sr 4d": 0.4, "Cu 3d": 0.15, "Ga 4s": 0.082, "Ga 4p": 0.42, "Ge 4s": 0.042, "Ge 4p": 0.54}}, "structure": {"cell": {"a": 4.233, "c": 10.243}, "sites": [["Sr", "2g", 0, 0.5, 0.2449], ["Cu", "1a", 0, 0, 0], ["Cu", "1b", 0.5, 0.5, 0], ["Cu", "2g", 0, 0.5, 0.6308], ["Ga", "1c", 0.5, 0.5, 0.5], ["Ge", "1d", 0, 0, 0.5], ["Ge", "2g", 0, 0.5, 0.8749]], "relaxed_in": "r²SCAN", "starting_structure": "a calculated one from the Alexandria database"}, "ground_state": {"method": "r²SCAN", "program": "our DFT code", "energy_above_hull_meV_per_atom": 45, "magnetic_order": "none"}, "notes_on_the_results": {"notes": ["Within 1.5 eV of the Fermi level the density of states, per eV and atom and averaged over about 0.1 eV, is highest (0.58) at −1.10 eV. Within 1.5 eV of the Fermi level it is lowest (0.17) at the upper end of that range."]}, "run_times": {"this_property": ["Our DFT code, r²SCAN single point with density of states, 2 runs (10 atoms, 324 k-points, 1,792-point k-mesh for the density of states): 38 to 39 s each on 16 vCPUs (AMD EPYC).", "Of these, the runs added for the analysis of the shells (methods run: r²SCAN) used 10 vCPU-minutes.", "Of these, the runs added for the analysis of the Fermi level (methods run: r²SCAN) used 10 vCPU-minutes.", "A calculation may also rest on runs that weren't added for it."]}}